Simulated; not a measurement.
{"formula": "Zr2TiAl3", "space_group": "P6_3/mmc", "property": "Bader charges", "method": {"name": "r²SCAN, with Bader's analysis of the density", "program": "our DFT code", "known_error": "In our tests on over 100 crystals, our DFT code's and VASP's mean charges of an element differed by 0.01 e in the median, and by about 0.3 e at most, in perchlorates, where our DFT code's match a calculation with all the electrons."}, "notes": ["A Bader charge is not an oxidation state: in a salt it's usually smaller, and in an alloy it also counts how the atoms share the space.", "Our own script averages the atoms' charges, and gives any maximum of the density on a bond between two like atoms of a non-metal or metalloid to those atoms.", "Electrons between the atoms, as in an electride, count as an atom's unless the density has a maximum there.", "The remaining notes are on the crystal's structure and ground state.", "r²SCAN can give a metal moments that are too large, or that the real one lacks, and can choose the wrong order."], "structure": {"cell": {"a": 5.413, "c": 8.715}, "sites": [["Zr", "4f", "1/3", "2/3", 0.0534], ["Ti", "2a", 0, 0, 0], ["Al", "6h", 0.8287, 0.6574, 0.25]], "relaxed_in": "r²SCAN", "starting_structure": "a calculated one from the Alexandria database"}, "values": {"mean_charges_e": {"Zr": 0.98, "Ti": 0.62, "Al": -0.86}, "mean_basin_volumes_Å3": {"Zr": 18.0, "Ti": 14.0, "Al": 20.2}}, "ground_state": {"method": "r²SCAN", "program": "our DFT code", "energy_above_hull_meV_per_atom": 33, "magnetic_order": "ferromagnetic"}, "run_times": {"this_property": ["Our DFT code, r²SCAN single point with Bader charges (12 atoms, 600 k-points, spin-polarised): 26 s on 16 vCPUs (AMD EPYC)."]}}